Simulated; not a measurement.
{"formula": "Zn3Se2S", "space_group": "Cc", "property": "Seebeck coefficient against doping and temperature", "of": {"carriers": "holes"}, "method": {"name": "Boltzmann equation at a constant relaxation time, on HSE06's bands with spin–orbit coupling, as our own script fitted them to its levels and r²SCAN's", "program": "The DFT code and BoltzTraP2 26.3.1"}, "notes": ["BoltzTraP2 interpolated the bands from 262 k-points that symmetry leaves distinct, and misses further points near the edges by about 1 meV.", "Each mass is that of one parabolic band with as many holes and the same conductivity or Seebeck coefficient.", "The values without an axis are for grains of all orientations side by side. In so low a symmetry the axes are the conductivity's principal ones, which are found anew at each doping and temperature.", "While one sign of carrier conducts, the coefficient depends on how the relaxation time changes with energy, and not on its length. The second set of values has scattering in proportion to the density of states, which in doped crystals missed measurements by more, nearly always falling short, and sometimes had the wrong sign.", "Doping only moves the Fermi level in the static crystal's bands, which is crude at 10²¹ per cm³. Phonon drag and polarons are left out, and whether the crystal can be so doped or so heated isn't calculated.", "The remaining notes are on the crystal's structure and ground state.", "The gap in r²SCAN is typically 20 to 30% too narrow, by our tests."], "caution": "Some of these results are doubtful; see the notes after them.", "structure": {"cell": {"a": 6.825, "b": 11.823, "c": 6.822, "beta": 109.44}, "sites": [["Zn", "4a", 0, 0.0775, 0], ["Zn", "4a", 0.0034, 0.2432, 0.513], ["Zn", "4a", 0.0186, 0.4165, 0.0135], ["Se", "4a", 0.3817, 0.084, 0.1335], ["Se", "4a", 0.3826, 0.2521, 0.6334], ["S", "4a", 0.3823, 0.4187, 0.1342]], "relaxed_in": "r²SCAN", "starting_structure": "a calculated one from the Alexandria database"}, "values": {"net_doping_per_cm3": [1e+18, 1e+19, 1e+20, 1e+21], "seebeck_coefficient_microvolt_per_K": {"300 K": [502, 309, 142, 52], "600 K": [617, 420, 234, 97], "900 K": [685, 488, 295, 132]}, "seebeck_coefficient_with_scattering_by_density_of_states_microvolt_per_K": {"300 K": [405, 221, 86, 24], "600 K": [530, 335, 159, 47], "900 K": [599, 402, 214, 72]}, "seebeck_coefficient_by_axis_microvolt_per_K": {"best conducting": {"300 K": [485, 294, 136, 51], "600 K": [609, 412, 228, 95], "900 K": [680, 482, 290, 130]}, "second": {"300 K": [512, 318, 145, 52], "600 K": [623, 425, 237, 99], "900 K": [691, 493, 300, 137]}, "third": {"300 K": [518, 323, 147, 52], "600 K": [624, 426, 237, 95], "900 K": [687, 490, 296, 130]}}, "conductivity_over_relaxation_time_1e18_per_ohm_m_s": {"300 K": [0.038, 0.38, 3.6, 32], "600 K": [0.035, 0.35, 3.4, 31], "900 K": [0.033, 0.33, 3.2, 30]}, "conductivity_over_relaxation_time_by_axis_1e18_per_ohm_m_s": {"best conducting": {"300 K": [0.051, 0.49, 4.3, 36], "600 K": [0.042, 0.42, 4.0, 36], "900 K": [0.039, 0.39, 3.8, 34]}, "second": {"300 K": [0.033, 0.33, 3.3, 30], "600 K": [0.032, 0.32, 3.2, 30], "900 K": [0.031, 0.31, 3.1, 29]}, "third": {"300 K": [0.03, 0.31, 3.1, 29], "600 K": [0.03, 0.3, 3.0, 28], "900 K": [0.029, 0.29, 2.9, 27]}}, "fermi_level_below_the_valence_band_top_eV": {"300 K": [-0.08, -0.01, 0.07, 0.27], "600 K": [-0.22, -0.1, 0.03, 0.25], "900 K": [-0.4, -0.22, -0.03, 0.23]}, "conductivity_mass_in_electron_masses": {"300 K": [0.74, 0.75, 0.78, 0.89], "600 K": [0.81, 0.81, 0.83, 0.91], "900 K": [0.86, 0.86, 0.87, 0.94]}, "seebeck_mass_in_electron_masses": {"300 K": [1.1, 1.1, 1.2, 1.7], "600 K": [1.3, 1.3, 1.4, 1.7], "900 K": [1.5, 1.5, 1.5, 1.7]}, "highest_power_factor_over_relaxation_time_1e10_W_per_m_K2_s": {"300 K": 8.4, "600 K": 29, "900 K": 52}, "doping_at_that_power_factor_per_cm3": {"300 K": 1e+21, "600 K": 1e+21, "900 K": 1e+21}, "seebeck_coefficient_at_that_power_factor_microvolt_per_K": {"300 K": 53, "600 K": 97, "900 K": 132}, "with_a_coefficient_of_at_least_100_microvolt_per_K": {"highest_power_factor_over_relaxation_time_1e10_W_per_m_K2_s": {"300 K": 7.5, "600 K": 29}, "doping_at_that_power_factor_per_cm3": {"300 K": 2e+20, "600 K": 9e+20}, "seebeck_coefficient_at_that_power_factor_microvolt_per_K": {"300 K": 100, "600 K": 100}}, "gap_of_these_bands_eV": 2.58}, "ground_state": {"method": "r²SCAN", "program": "dft", "energy_above_hull_meV_per_atom": 5, "magnetic_order": "none"}, "notes_on_the_results": {"notes": ["The bands are r²SCAN's, corrected by a fit to HSE06's own levels at 39 k-points. Near the edges the fit misses a point that is left out of it by about 4 meV, on average.", "The bands have a gap of 2.58 eV, against a gap of 2.01 eV in r²SCAN with spin–orbit coupling.", "Within 0.3 eV of their top, the valence bands have maxima at Γ (one valley) and at Γ (one valley, 0.03 eV lower).", "The highest power factor is sought among the dopings of 10¹⁷ to 10²¹ per cm³ that give the coefficient the carriers' own sign, and leave the Fermi level within 0.5 eV of the gap. At 600 and 900 K it is still rising at one of those limits. At 300 and 600 K its coefficient is under 100 μV/K in size, so the carriers' own conduction of heat would leave a poor thermoelectric."], "on_the_method": {"known_error": "In our only tests with gaps over 1 eV in r²SCAN, on three oxides and TiCoSb, whose gaps reach 2.2 eV, it fell short of all 14 measured coefficients, typically by a third."}}, "run_times": {"this_property": ["r²SCAN+SOC single point with band energies, 6 runs (12 atoms, 36 k-points): from 20 s (bands at 2 k-points) to 1.9 min (bands at 77 k-points) on 16 vCPUs (AMD EPYC), summing to 5.6 min.", "Gaussian-process model of a hybrid's correction to the bands, 3 runs: 2 to 3 s each on 4 vCPUs (AMD EPYC), summing to 8 s.", "HSE06+SOC single point with band energies, 3 runs (12 atoms, 20 k-points, light settings): from 5.3 min (bands at 9 k-points) to 5.9 min (bands at 12 k-points) on 16 vCPUs (AMD EPYC), summing to 17 min.", "BoltzTraP2, band interpolation and Boltzmann transport (12 atoms, 12 bands, 262 irreducible k-points): 8 s on 4 vCPUs (AMD EPYC).", "BoltzTraP2, band interpolation and search for valleys (12 atoms, 12 bands, 262 irreducible k-points): 5 s on 4 vCPUs (AMD EPYC).", "Together these used 6.0 vCPU-hours."]}}